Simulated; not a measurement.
{"formula": "C11H10N2O3", "space_group": "P2_1/m", "property": "electric field gradients and quadrupole couplings", "method": {"name": "r²SCAN+rVV10", "program": "dft", "known_error": "In our tests on 74 crystals, 83 quadrupole couplings of various elements lay typically 10% from the measured ones, and within 25% four times in five, though small ones can be far off."}, "notes": ["The gradients are for atoms at rest. Vzz is the tensor's principal value of largest size. A coupling is the size of eQVzz/h, for the isotope's tabulated quadrupole moment Q (Stone, IAEA, INDC(NDS)-0833, 2021). A site's number counts its element's sites in the structure's order.", "Our tests had no ²H, and no ¹⁴N in a molecule. Where water or a CH₃, NH₃ or NH₄ group turns, a measured coupling is an average, and can be far smaller."], "caution": "Some of these results are doubtful; see the notes after them.", "values": {"sites": {"C1": {"Vzz_1e21_V_per_m2": -2.81, "asymmetry": 0.35}, "C2": {"Vzz_1e21_V_per_m2": 2.87, "asymmetry": 0.81}, "C3": {"Vzz_1e21_V_per_m2": 4.38, "asymmetry": 0.04}, "C4": {"Vzz_1e21_V_per_m2": 3.7, "asymmetry": 0.2}, "C5": {"Vzz_1e21_V_per_m2": 3.5, "asymmetry": 0.15}, "C6": {"Vzz_1e21_V_per_m2": -3.52, "asymmetry": 0.34}, "C7": {"Vzz_1e21_V_per_m2": 2.28, "asymmetry": 0.54}, "H1": {"Vzz_1e21_V_per_m2": 2.62, "asymmetry": 0.07, "isotope": "2H", "quadrupole_coupling_size_MHz": 0.181, "highest_NQR_line_MHz": 0.139}, "H2": {"Vzz_1e21_V_per_m2": 2.68, "asymmetry": 0.09, "isotope": "2H", "quadrupole_coupling_size_MHz": 0.185, "highest_NQR_line_MHz": 0.143}, "H3": {"Vzz_1e21_V_per_m2": 2.72, "asymmetry": 0.09, "isotope": "2H", "quadrupole_coupling_size_MHz": 0.188, "highest_NQR_line_MHz": 0.145}, "H4": {"Vzz_1e21_V_per_m2": 2.74, "asymmetry": 0.09, "isotope": "2H", "quadrupole_coupling_size_MHz": 0.189, "highest_NQR_line_MHz": 0.146}, "H5": {"Vzz_1e21_V_per_m2": 2.82, "asymmetry": 0.1, "isotope": "2H", "quadrupole_coupling_size_MHz": 0.195, "highest_NQR_line_MHz": 0.151}, "O1": {"Vzz_1e21_V_per_m2": -15.3, "asymmetry": 0.19, "isotope": "17O", "quadrupole_coupling_size_MHz": 9.46, "highest_NQR_line_MHz": 2.82}, "O2": {"Vzz_1e21_V_per_m2": -14.3, "asymmetry": 0.2, "isotope": "17O", "quadrupole_coupling_size_MHz": 8.83, "highest_NQR_line_MHz": 2.63}, "N1": {"Vzz_1e21_V_per_m2": -4.1, "asymmetry": 0.16, "Vzz_axis": "at 90° to its shortest bond (to C)", "isotope": "14N", "quadrupole_coupling_size_MHz": 2.03, "highest_NQR_line_MHz": 1.6}, "N2": {"Vzz_1e21_V_per_m2": -7.6, "asymmetry": 0.01, "Vzz_axis": "at 88° to its shortest bond (to C)", "isotope": "14N", "quadrupole_coupling_size_MHz": 3.76, "highest_NQR_line_MHz": 2.83}}}, "structure": {"cell": {"a": 3.943, "b": 12.031, "c": 10.197, "beta": 93}, "sites": [["C", "2e", 0.0471, 0.25, 0.3924], ["C", "2e", 0.6762, 0.25, 0.7345], ["C", "2e", 0.73, 0.25, 0.2252], ["C", "4f", 0.0355, 0.6453, 0.0893], ["C", "4f", 0.1008, 0.6615, 0.6862], ["C", "4f", 0.362, 0.1515, 0.5612], ["C", "4f", 0.4339, 0.6492, 0.3274], ["H", "4f", 0.077, 0.0884, 0.8418], ["H", "4f", 0.1471, 0.163, 0.9915], ["H", "4f", 0.2575, 0.6055, 0.0495], ["H", "4f", 0.2649, 0.0773, 0.5125], ["H", "4f", 0.3628, 0.5688, 0.2879], ["O", "2e", 0.5399, 0.25, 0.128], ["O", "4f", 0.0983, 0.5595, 0.6834], ["N", "2e", 0.2584, 0.25, 0.5047], ["N", "2e", 0.8694, 0.25, 0.8461]], "relaxed_in": "r²SCAN+rVV10", "starting_structure": "a measured one from the Crystallography Open Database"}, "ground_state": {"method": "r²SCAN+rVV10", "program": "dft", "energy_above_hull_meV_per_atom": 284, "magnetic_order": "none"}, "notes_on_the_results": {"notes": ["By Löwdin's projections, N1's p orbital along the axis of Vzz holds 1.44 electrons, and the two across it 1.21 each on average; N2's p orbital along the axis of Vzz holds 1.52 electrons, and the two across it 1.18 each on average. These counts move charge from anions to cations, so they compare only between sites with like neighbours, and to about 0.03 electron. In our tests such counts followed large changes of a gradient, but not always those of about 10%.", "Where the asymmetry is near 1, Vzz's sign and axis say little.", "The remaining notes are on the crystal's structure and ground state.", "Its volume ends 7% smaller than in the measured structure from which it began. The calculation leaves out thermal and zero-point expansion.", "In our tests on crystals of molecules, so narrow a gap in r²SCAN+rVV10 was typically 25 to 40% narrower than HSE06's, which may itself be too narrow."]}, "run_times": {"this_property": ["r²SCAN+rVV10 single point with electric field gradients (52 atoms, 80 k-points): 20 s on 16 vCPUs (Intel Xeon).", "r²SCAN+rVV10 single point (52 atoms, 80 k-points): 24 s on 16 vCPUs (AMD EPYC).", "Together these used 12 vCPU-minutes."]}}